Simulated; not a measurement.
{"formula": "KEuSiS4", "space_group": "P2_1", "property": "the gap and the moments in HISS, a hybrid with two range separations", "method": {"name": "a middle-range hybrid, starting from the crystal as relaxed in r²SCAN", "program": "dft", "run_in": "HISS", "in_general": "HISS has exact exchange only at middle range (Lucero et al., 2012). Spin–orbit coupling and zero-point motion are left out. Allowing for those, in our tests it usually beat HSE06 in main-group semiconductors above 1.5 eV (tetrahedral ones mostly within 0.3), copper and silver halides, and wide-gap ionic crystals, though there it stays too narrow. Narrower gaps were too wide, and transition-metal oxides' by up to 3 eV. The DFT code gives the levels and the moments, and our own scripts find the band edges among them.", "caveats": ["The ground state's runs didn't search the filling of the open d or f shell, so a state of lower energy, perhaps with a gap, may have been missed.", "The authors of HISS fitted its three parameters partly to the band gaps of a small set of solids, and this crystal may have been among them."]}, "notes": ["The DFT code calculated the crystal as relaxed in r²SCAN, with no atom moved and in its magnetic order, in HISS, which has exact exchange only at middle range, on PBE: at most 36%, where two electrons are 0.8 Å apart, and none where they meet or are far apart."], "structure": {"cell": {"a": 6.569, "b": 6.721, "c": 8.583, "beta": 107.27}, "sites": [["K", "2a", 0.2308, 0, 0.4341], ["Eu", "2a", 0.2665, 0.0304, 0.9449], ["Si", "2a", 0.2822, 0.482, 0.1807], ["S", "2a", 0.0856, 0.4328, 0.9378], ["S", "2a", 0.0894, 0.4787, 0.3373], ["S", "2a", 0.4833, 0.7539, 0.772], ["S", "2a", 0.4654, 0.7469, 0.2064]], "relaxed_in": "r²SCAN", "starting_structure": "a measured one from the Crystallography Open Database"}, "values": {"band_gap_by_HISS_in_eV": 1.88, "excess_of_the_least_direct_gap_over_the_band_gap_by_HISS_in_eV": 0.03}, "notes_on_the_results": {"notes": ["Band gap (HISS): 1.88 eV, indirect, from Γ to a point near k = (0, 0.29, 0.5). Both edges belong to the majority spin. The least direct gap within one spin is 1.90 eV, at the zone-boundary point k = (0, 0, 0.5). r²SCAN's own gap is 0.06 eV, and its least direct gap within one spin is 0.08 eV. Here k is in the reciprocal axes of the conventional cell.", "Moments in HISS: Eu 6.06 (6.35 before) μB, with a net moment of 6.00 μB per formula unit."]}, "run_times": {"this_calculation": ["HISS single point with band energies, 2 runs (14 atoms, 24 k-points, spin-polarised): 6.6 min (bands at 6 k-points) and 8.5 min (bands at 5 k-points) on 16 vCPUs (AMD EPYC)."]}}